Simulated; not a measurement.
{"formula": "V4FeRh4", "space_group": "I4/mmm", "property": "relaxed structure and formation energy", "method": {"name": "r²SCAN", "program": "dft", "known_error": "On magnetic metals in our tests, it missed measured formation enthalpies by 0.08 eV per atom and volumes by 2% on average. Its competing phases and elements may have used any of our builds. Put on one zero, their energies agreed within 0.13 meV per atom in nine of ten, but about one magnetic run in fifty ended in another state."}, "notes": ["A learned potential took the relaxation's first steps, and DFT finished it. No distortion of lower symmetry was looked for, except any that an order of spins or orbitals brings, so the crystal may be unstable against one.", "The hull is built from a list of measured and predicted phases of these elements, in the same method. Most of those were relaxed by a learned potential and then loosely by DFT, which in a few left the potential's cell as it was.", "In our tests the cohesive energies of 22 transition metals missed by 0.4 eV per atom on average, and a compound carries its elements' errors in proportion.", "The states at the Fermi level are averaged over about 0.1 eV.", "The formation energy is relative to bcc V, ferromagnetic bcc Fe and fcc Rh.", "Our list of phases has no other structure of this formula, so none was compared.", "r²SCAN puts the magnetic metals Cr, Fe and Co too low in energy beside many of their compounds, so one that has been made can seem unstable, most of all where that element is among its competing phases. In our tests, the formation energies of CoSb, Co₂P, Zr₂Co, HfCo₂, FeGe, FeSi and Cr₃Si lay about 0.1 to 0.2 eV per atom above measured ones, but those of Pt's alloys with Cr or Fe (CrPt₃, FePt, FePt₃ and Fe₃Pt) lay about as far below.", "r²SCAN can give a metal moments that are too large, or that the real one lacks, and can choose the wrong order."], "values": {"formation_energy_eV_per_atom": -0.284, "energy_above_hull_meV_per_atom": 114, "cohesive_energy_eV_per_atom": 5.3, "band_gap_eV": 0.0, "states_at_fermi_level_per_eV_per_atom": 0.81, "unenhanced_sommerfeld_coefficient_mJ_per_K2_per_mol_of_atoms": 1.9, "density_g_per_cm3": 9.26, "volume_Å3_per_atom": 13.37, "magnetic_order": "ferrimagnetic", "kind_of_order_is_decided_in_this_method": true, "net_moment_μB_per_formula_unit": 0.76, "dimensions_of_bonding": 3, "is_polar": false, "nearest_neighbours_Å": {"V–Fe": 2.59, "V–Rh": 2.62}, "neighbours": {"V": "1 Fe at 2.59 Å, 6 Rh (4 at 2.62 and 2 at 2.69 Å) and 5 V (4 at 2.74 and 1 at 2.84 Å) [cuboctahedron]", "Fe": "4 V at 2.59 Å and 8 Rh at 2.65 Å [cuboctahedron]", "Rh": "6 V (4 at 2.62 and 2 at 2.69 Å), 2 Fe at 2.65 Å and 4 Rh (2 at 2.66 and 2 at 2.68 Å) [cuboctahedron]"}, "shortest_distances_of_other_pairs_Å": {"Fe–Fe": 3.73}, "lowest_mixture_of_other_formulas": [{"formula": "VRh", "space_group": "Cmmm", "share_of_atoms": 0.867, "formation_energy_eV_per_atom": -0.442, "structure_is_from": "the Materials Project"}, {"formula": "VFe7", "space_group": "I4/mmm", "share_of_atoms": 0.089, "formation_energy_eV_per_atom": -0.08, "structure_is_from": "our own calculations"}, {"formula": "Fe3Rh", "space_group": "P4/mmm", "share_of_atoms": 0.044, "formation_energy_eV_per_atom": -0.165, "structure_is_from": "Alexandria"}], "energy_above_that_mixture_meV_per_atom": 114}, "structure": {"cell": {"a": 8.032, "c": 3.732}, "sites": [["V", "8i", 0.323, 0, 0], ["Fe", "2a", 0, 0, 0], ["Rh", "8h", 0.3344, 0.3344, 0]], "relaxed_in": "r²SCAN", "before_relaxation": {"source": "a calculated one from the Alexandria database", "space_group": "I4/mmm", "cell": {"a": 8.035, "c": 3.768}, "sites": [["V", "8i", 0.3196, 0, 0], ["Fe", "2a", 0, 0, 0], ["Rh", "8h", 0.335, 0.335, 0]]}}, "run_times": {"relaxation_and_ground_state": ["The learned potential PET-OMat, first guess at the structure, which DFT may not use (9 atoms): 8 s on 4 vCPUs (Intel Xeon).", "r²SCAN single point, 2 runs (9 atoms, spin-polarised): 1.9 min (81 k-points) and 6.1 min (375 k-points, light settings) on 4 vCPUs (Intel Xeon).", "r²SCAN relaxation, 4 runs (spin-polarised): from 15 s (9 atoms, 320 k-points, 6 steps) to 1.8 min (36 atoms, 80 k-points, 5 steps) on 16 vCPUs (Intel Xeon), summing to 3.6 min.", "r²SCAN relaxation (9 atoms, 320 k-points, 6 steps): 19 s on 4 vCPUs (Intel Xeon).", "r²SCAN single point, 4 runs (9 atoms, light settings): from 12 s (375 k-points) to 54 s (768 k-points, spin-polarised) on 4 vCPUs (Intel Xeon), summing to 2.0 min.", "r²SCAN single point, 10 runs (spin-polarised): from 18 s (18 atoms, 192 k-points, light settings) to 2.3 min (36 atoms, 192 k-points, light settings) on 16 vCPUs (Intel Xeon), summing to 12 min.", "r²SCAN single point with band energies (9 atoms, 1,280 k-points, bands at 229 k-points, spin-polarised): 61 s on 16 vCPUs (Intel Xeon).", "Together these used 5.2 vCPU-hours."]}}